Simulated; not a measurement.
{"material": "amorphous SiO₂/largely crystalline HfO₂ with an oxide layer of Ga", "family": "dipole layers between amorphous silica and largely crystalline hafnia", "design": {"dopant": "Ga", "codopant": null, "share": 50}, "added_cations_1e14_per_cm2": {"Ga": 7.26}, "method": "Learned potentials made this structure. NEP89 quenched the two films, and PET-MAD relaxed them, and then, with every mass set to 25 u, melted the middle of the stack at 5000 K, held it at 3200 K for 4.5 ps, cooled it to 1400 K in 9 ps and then to 100 K, and relaxed it. r²SCAN at 500 eV (PAW, Γ point, dipole correction) then relaxed it for up to 12 steps, towards 0.12 eV/Å. Atoms tagged 0 stayed where the potentials put them, and those tagged 2 moved as one body. The undoped stacks' and crystalline oxides' values were calculated beforehand in the DFT code, with the same PAW files. A threshold shift is the vacuum step of a blank, which is the same stack with a layer of HfO₂, less this stack's.", "check_against_measurements": "This method missed its check: for six elements, differences between mean shifts were 0.32 V off, where 0.25 was allowed and predicting no change gives 0.44. That supports a large change's direction, and not its size. The other quantities are unchecked. No measured shift was compared for Ga.", "limits": "There is no silicon channel, gate metal or fixed charge, and the layer was put at the interface by hand. The potentials have no explicit long-range electrostatics. PET-MAD's energies favour large dipoles more than r²SCAN's do, so it probably exaggerates differences between layers. The slab's free faces can set its gap. The melt's height is fixed by an assumed volume for each oxide, which the added thickness mostly repeats.", "note": "This is one small glass. Its step scatters from glass to glass by 0.6 to 1.2 V, depending on the layer, so only the mean of many is a prediction. A state's shares are as the DFT code divides it among the atoms, and another division would give other shares.", "zero_of_the_shifts": "The blank only adds HfO₂ to HfO₂, which should shift nothing, yet its vacuum step lies 0.26 ± 0.05 V from that of the stack with no layer, for an unknown cause. So the zero of these shifts is unsure by about that much, and those from the blank were mostly more negative than the measured ones.", "threshold_shift_of_all_cells_V": {"mean": 0.137, "standard_error": 0.067, "cells": 128, "mean_from_the_stack_with_no_layer": 0.402}, "r2SCAN": {"vacuum_step_hafnia_less_silica_eV": -2.127, "slab_gap_eV": 3.688, "highest_filled_state_shares": {"O": 0.94, "Si": 0.01, "Hf": 0.01, "Ga": 0.05}, "lowest_empty_state_shares": {"O": 0.4, "Si": 0.0, "Hf": 0.59, "Ga": 0.0}, "threshold_shift_V": 1.111, "largest_force_left_eV_per_angstrom": 0.691, "dopants": {"Ga": {"effective_coordination_number": 3.94, "oxygen_bond_angstrom": 1.86, "share_of_its_oxygens_on_Si": 0.39, "share_of_its_oxygens_on_Hf": 0.48}}, "Si_O_Si_bridges": 41, "oxygens_on_one_Si": 14, "O_O_bonds": 0}, "structure_from_the_learned_potentials": {"cell_angstrom": [10.5, 10.5, 29.0], "elements": "O Si O O O Si Si Si Si O O Si O O O O Si O O O O O O Si O Si O O O O O Si O O O O Si O O Si O O Si O Si Si O O O Si Si Si Si O Si Si O Si O O O Si Si O O O O O O O O O O Hf O O O Hf Hf Hf O O O Hf O O O O Hf Hf Hf Hf O Hf Hf O O O O O Hf Hf O O O Hf Hf Hf O O O O O O O Hf O O O O O O O Hf O O Hf Hf Hf O O Hf O O O O Hf O O O O O O Hf O O O O O O Ga Ga O O O Ga Ga Ga Ga O O O Ga Ga", "tags": "10011101111111000001100011010111011110101011100001010001110100000111000122221112212121111111212211222121222122221112111221121212211122112211221211111111111111111111", "positions_angstrom": [[6.664, 9.835, 11.982], [4.524, 10.298, 6.018], [1.972, 4.996, 6.564], [3.32, 10.439, 10.082], [1.247, 4.739, 10.231], [3.821, 3.742, 12.834], [3.104, 3.962, 7.134], [9.498, 4.907, 13.561], [6.316, 8.561, 11.075], [1.225, 9.07, 9.966], [2.856, 9.953, 15.49], [2.105, 9.921, 11.075], [4.629, 2.397, 13.196], [7.49, 2.793, 10.452], [4.598, 0.019, 7.656], [3.506, 0.895, 5.354], [0.924, 6.164, 7.029], [7.426, 4.479, 6.411], [9.435, 8.549, 8.728], [9.084, 6.446, 13.116], [7.743, 7.696, 10.943], [1.912, 10.171, 6.959], [0.801, 6.593, 8.598], [9.848, 1.529, 6.362], [10.063, 2.748, 10.443], [10.416, 4.239, 10.966], [3.828, 8.836, 5.793], [1.239, 0.659, 11.682], [4.62, 3.964, 6.467], [6.497, 5.292, 10.741], [3.769, 5.965, 10.575], [0.244, 7.878, 9.505], [3.237, 8.404, 8.312], [2.906, 4.081, 14.139], [7.009, 0.968, 17.836], [2.717, 9.043, 12.306], [2.605, 9.807, 17.054], [7.57, 10.186, 7.611], [0.153, 4.293, 12.572], [2.565, 8.672, 6.838], [0.329, 9.761, 14.004], [9.697, 3.078, 6.768], [8.761, 1.806, 10.708], [5.406, 7.453, 11.864], [5.157, 5.915, 11.432], [2.15, 1.126, 6.237], [9.974, 0.565, 7.675], [9.91, 5.659, 6.645], [6.497, 2.114, 6.998], [2.87, 4.677, 10.159], [7.138, 0.727, 6.427], [8.914, 6.727, 11.499], [8.919, 4.444, 7.116], [8.658, 4.427, 8.735], [4.135, 9.626, 8.94], [7.298, 4.267, 9.723], [5.504, 9.001, 9.708], [9.823, 3.177, 15.75], [6.092, 4.233, 8.613], [9.295, 9.7, 17.135], [2.488, 2.455, 7.133], [8.942, 10.105, 8.493], [6.124, 3.7, 7.07], [1.508, 7.546, 6.355], [8.492, 1.073, 5.582], [9.029, 5.184, 10.884], [8.723, 0.412, 9.897], [10.297, 7.331, 10.957], [3.309, 4.565, 8.599], [6.03, 0.002, 5.482], [0.724, 1.404, 5.505], [3.211, 3.565, 11.319], [3.556, 2.71, 21.828], [5.306, 3.827, 22.109], [0.06, 5.237, 21.627], [5.3, 5.198, 23.578], [0.232, 5.278, 17.893], [6.913, 10.191, 19.491], [6.652, 5.523, 19.52], [7.059, 1.244, 23.218], [7.057, 10.487, 21.637], [8.736, 9.301, 19.981], [1.805, 10.447, 23.59], [5.608, 2.47, 18.214], [7.054, 7.961, 21.82], [3.591, 2.728, 18.748], [8.179, 3.198, 15.934], [2.791, 8.174, 17.439], [1.419, 6.667, 17.044], [3.564, 8.104, 19.33], [10.455, 5.967, 19.68], [3.342, 8.604, 14.138], [3.545, 5.238, 21.627], [0.017, 2.81, 19.044], [8.81, 3.825, 22.112], [8.803, 5.2, 23.579], [1.383, 1.357, 19.644], [4.892, 6.444, 19.21], [8.812, 10.448, 23.589], [5.307, 10.448, 23.592], [5.304, 9.078, 22.119], [3.38, 4.765, 19.23], [3.554, 10.486, 21.635], [2.023, 9.293, 20.028], [0.059, 2.71, 21.83], [3.55, 6.489, 23.213], [1.807, 3.828, 22.116], [0.07, 10.124, 19.207], [0.058, 10.488, 21.631], [0.053, 7.962, 21.822], [5.31, 2.39, 23.638], [1.799, 7.641, 23.642], [0.12, 2.782, 17.055], [5.278, 9.042, 20.04], [7.009, 8.84, 17.875], [3.558, 1.241, 23.218], [5.44, 1.201, 19.801], [9.166, 4.085, 19.94], [7.793, 6.343, 16.517], [1.809, 2.39, 23.646], [5.305, 7.638, 23.64], [2.194, 6.519, 19.387], [5.296, 4.028, 20.021], [7.052, 6.491, 23.208], [1.163, 10.295, 17.477], [7.049, 5.236, 21.623], [3.327, 0.955, 19.743], [8.805, 9.078, 22.115], [0.059, 1.239, 23.219], [10.142, 4.646, 15.054], [4.856, 1.993, 16.5], [8.717, 7.656, 17.626], [7.061, 2.711, 21.825], [8.8, 7.64, 23.639], [5.476, 4.412, 15.371], [1.584, 4.065, 19.977], [1.803, 9.078, 22.116], [3.552, 7.961, 21.828], [0.095, 7.785, 18.628], [5.185, 9.025, 14.338], [1.803, 5.198, 23.589], [8.808, 2.391, 23.645], [8.421, 6.542, 19.342], [0.053, 6.492, 23.212], [10.396, 7.552, 16.04], [3.03, 5.177, 17.197], [8.119, 4.057, 13.406], [3.727, 10.266, 18.169], [6.653, 4.246, 17.97], [8.898, 1.346, 12.305], [8.161, 2.296, 13.809], [5.285, 2.479, 14.859], [9.375, 1.225, 19.199], [6.75, 1.304, 14.396], [7.982, 9.552, 14.977], [3.685, 5.149, 15.408], [7.122, 4.723, 16.189], [6.593, 9.986, 13.767], [7.546, 10.224, 16.639], [4.83, 5.048, 12.749], [2.879, 6.845, 15.101], [9.928, 2.0, 14.542], [9.914, 9.233, 15.402], [0.092, 0.765, 13.073]]}, "structure_after_r2SCAN": {"cell_angstrom": [10.5, 10.5, 29.0], "elements": "O Si O O O Si Si Si Si O O Si O O O O Si O O O O O O Si O Si O O O O O Si O O O O Si O O Si O O Si O Si Si O O O Si Si Si Si O Si Si O Si O O O Si Si O O O O O O O O O O Hf O O O Hf Hf Hf O O O Hf O O O O Hf Hf Hf Hf O Hf Hf O O O O O Hf Hf O O O Hf Hf Hf O O O O O O O Hf O O O O O O O Hf O O Hf Hf Hf O O Hf O O O O Hf O O O O O O Hf O O O O O O Ga Ga O O O Ga Ga Ga Ga O O O Ga Ga", "tags": "10011101111111000001100011010111011110101011100001010001110100000111000122221112212121111111212211222121222122221112111221121212211122112211221211111111111111111111", "positions_angstrom": [[6.433, 9.797, 11.842], [4.524, 10.298, 6.018], [1.972, 4.996, 6.564], [3.326, 10.446, 10.069], [1.185, 4.75, 10.238], [3.716, 3.429, 12.611], [3.104, 3.962, 7.134], [9.515, 4.897, 13.636], [6.213, 8.422, 11.063], [1.225, 9.032, 9.963], [2.645, 9.339, 15.183], [2.138, 9.858, 11.062], [4.315, 1.972, 12.97], [7.479, 2.795, 10.451], [4.598, 0.019, 7.656], [3.506, 0.895, 5.354], [0.924, 6.164, 7.029], [7.426, 4.479, 6.411], [9.435, 8.549, 8.728], [9.11, 6.421, 13.16], [7.682, 7.645, 11.039], [1.912, 10.171, 6.959], [0.801, 6.593, 8.598], [9.848, 1.529, 6.362], [10.052, 2.72, 10.507], [10.382, 4.223, 11.004], [3.828, 8.836, 5.793], [1.252, 0.537, 11.74], [4.62, 3.964, 6.467], [6.491, 5.331, 10.69], [3.694, 5.879, 10.669], [0.227, 7.861, 9.51], [3.237, 8.404, 8.312], [2.75, 3.856, 13.844], [6.461, 0.377, 17.553], [2.834, 8.903, 12.177], [2.135, 9.13, 16.66], [7.57, 10.186, 7.611], [0.13, 4.298, 12.607], [2.565, 8.672, 6.838], [0.016, 9.556, 13.943], [9.697, 3.078, 6.768], [8.733, 1.786, 10.709], [5.334, 7.314, 11.986], [5.117, 5.746, 11.456], [2.15, 1.126, 6.237], [9.974, 0.565, 7.675], [9.91, 5.659, 6.645], [6.497, 2.114, 6.998], [2.802, 4.632, 10.125], [7.138, 0.727, 6.427], [8.893, 6.696, 11.547], [8.919, 4.444, 7.116], [8.658, 4.427, 8.735], [4.135, 9.626, 8.94], [7.301, 4.268, 9.717], [5.428, 8.822, 9.684], [9.892, 2.942, 15.679], [6.092, 4.233, 8.613], [8.723, 9.194, 17.083], [2.488, 2.455, 7.133], [8.942, 10.105, 8.493], [6.124, 3.7, 7.07], [1.508, 7.546, 6.355], [8.492, 1.073, 5.582], [8.98, 5.147, 10.93], [8.709, 0.405, 9.886], [10.244, 7.308, 10.949], [3.309, 4.565, 8.599], [6.03, 0.002, 5.482], [0.724, 1.404, 5.505], [3.124, 3.372, 11.096], [2.967, 2.081, 21.518], [4.717, 3.198, 21.799], [-0.53, 4.608, 21.318], [4.71, 4.569, 23.268], [-0.457, 4.599, 17.728], [6.301, 9.582, 19.172], [6.064, 4.923, 19.228], [6.47, 0.615, 22.909], [6.467, 9.858, 21.327], [8.148, 8.713, 19.677], [1.216, 9.819, 23.281], [5.117, 1.908, 17.903], [6.464, 7.332, 21.51], [3.062, 2.124, 18.389], [8.261, 2.914, 15.901], [2.191, 7.507, 17.078], [0.718, 5.999, 16.856], [2.948, 7.482, 18.988], [9.745, 5.396, 19.454], [3.737, 8.356, 13.858], [2.955, 4.609, 21.318], [-0.476, 2.266, 18.795], [8.22, 3.197, 21.802], [8.213, 4.571, 23.269], [0.84, 0.714, 19.314], [4.286, 5.819, 18.886], [8.222, 9.819, 23.279], [4.717, 9.82, 23.282], [4.714, 8.45, 21.809], [2.812, 4.158, 18.852], [2.964, 9.857, 21.325], [1.403, 8.624, 19.719], [-0.531, 2.082, 21.52], [2.96, 5.86, 22.903], [1.217, 3.199, 21.806], [-0.531, 9.568, 18.879], [-0.532, 9.859, 21.321], [-0.537, 7.333, 21.513], [4.721, 1.762, 23.329], [1.209, 7.012, 23.333], [0.157, 2.279, 16.895], [4.676, 8.42, 19.729], [6.384, 8.254, 17.549], [2.968, 0.612, 22.909], [4.872, 0.601, 19.492], [8.562, 3.502, 19.686], [7.385, 5.891, 16.196], [1.22, 1.761, 23.336], [4.715, 7.009, 23.331], [1.582, 5.87, 19.036], [4.724, 3.418, 19.7], [6.462, 5.862, 22.898], [0.631, 9.63, 16.965], [6.46, 4.608, 21.314], [2.796, 0.374, 19.416], [8.215, 8.45, 21.805], [-0.531, 0.61, 22.909], [10.259, 4.521, 15.128], [4.428, 1.482, 16.171], [8.161, 7.189, 17.385], [6.471, 2.083, 21.515], [8.21, 7.012, 23.33], [5.265, 3.904, 15.181], [1.08, 3.409, 19.709], [1.213, 8.45, 21.806], [2.962, 7.332, 21.519], [-0.492, 7.156, 18.386], [5.339, 9.236, 14.567], [1.214, 4.57, 23.28], [8.218, 1.762, 23.336], [7.783, 6.0, 19.069], [-0.537, 5.864, 22.903], [9.974, 7.182, 15.843], [2.514, 4.715, 16.805], [8.122, 4.066, 13.562], [3.118, 9.597, 17.898], [6.236, 3.668, 17.699], [8.809, 1.254, 12.272], [8.174, 2.26, 13.757], [5.022, 2.097, 14.612], [8.858, 0.703, 18.885], [6.688, 1.319, 14.183], [7.91, 9.407, 14.771], [3.563, 4.84, 15.149], [6.909, 4.201, 15.971], [6.653, 10.038, 13.574], [6.916, 9.613, 16.308], [4.899, 4.606, 12.576], [3.555, 6.592, 14.596], [10.0, 1.962, 14.35], [9.744, 9.009, 15.428], [0.05, 0.589, 13.076]]}, "run_times": ["melt and quench of 2 cells with the learned potential PET-MAD, 64 runs (164 atoms): 2,658 to 6,344 s each on 4 vCPUs (AMD EPYC, Intel Xeon).", "r²SCAN relaxation, 128 runs (164 atoms): 89 to 1,094 s each on 16 vCPUs (AMD EPYC, Intel Xeon).", "HSE06 single point, 4 runs (164 atoms): 358 to 728 s each on 16 vCPUs (AMD EPYC, Intel Xeon)."]}